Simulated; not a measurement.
{"formula": "CsSbCl4", "space_group": "C2/m", "property": "relaxed structure and formation energy", "method": {"name": "r²SCAN+rVV10", "program": "dft"}, "notes": ["The values with spin–orbit coupling rest on a further run, with no atom moved. All the others leave it out.", "The hull is built from a list of measured and predicted phases of these elements, in the same method. Most of those were relaxed by a learned potential and then loosely by DFT, which in a few left the potential's cell as it was.", "A label such as Cl1 counts that element's sites, in the structure's order.", "The formation energy is relative to bcc Cs, rhombohedral Sb and Cl₂ molecules.", "Our list of phases has no other structure of this formula, so none was compared.", "The gap of a halide in r²SCAN+rVV10 is typically 25 to 35% too narrow, by our tests.", "With spin–orbit coupling a gap in r²SCAN+rVV10 is usually too narrow, so it needn't be nearer the real one than the gap without."], "values": {"formation_energy_eV_per_atom": -1.572, "energy_above_hull_meV_per_atom": 8, "cohesive_energy_eV_per_atom": 3.04, "band_gap_eV": 3.78, "gap_is_direct": false, "least_direct_gap_eV": 4.02, "density_g_per_cm3": 3.62, "volume_Å3_per_atom": 30.27, "magnetic_order": "none", "formation_energy_with_spin_orbit_eV_per_atom": -1.566, "band_gap_with_spin_orbit_eV": 3.63, "least_direct_gap_with_spin_orbit_eV": 3.87, "dimensions_of_bonding": 3, "is_polar": false, "nearest_neighbours_Å": {"Sb–Cl": 2.42, "Cs–Cl": 3.43}, "neighbours": {"Cs": "11 Cl at 3.43 to 3.76 Å", "Sb": "5 Cl (1 at 2.42, 2 at 2.53 and 2 at 2.78 Å)", "Cl1": "2 Sb at 2.78 Å (94° apart) and 2 Cs at 3.43 Å", "Cl2": "1 Sb at 2.42 Å and 3 Cs (1 at 3.57 and 2 at 3.68 Å)", "Cl3": "1 Sb at 2.53 Å and 3 Cs (1 at 3.64, 1 at 3.68 and 1 at 3.76 Å)"}, "lowest_mixture_of_other_formulas": [{"formula": "Cs3Sb2Cl9", "space_group": "P-3m1", "share_of_atoms": 0.7, "formation_energy_eV_per_atom": -1.716, "structure_is_from": "the Materials Project"}, {"formula": "CsSb4Cl13", "space_group": "I-4", "share_of_atoms": 0.3, "formation_energy_eV_per_atom": -1.262, "structure_is_by_analogy": true}], "energy_above_that_mixture_meV_per_atom": 8}, "structure": {"cell": {"a": 12.369, "b": 7.308, "c": 8.882, "beta": 115.18}, "sites": [["Cs", "4i", 0.1146, 0, 0.3674], ["Sb", "4i", 0.3856, 0, 0.1093], ["Cl", "4g", 0, 0.2398, 0], ["Cl", "4i", 0.4238, 0, 0.6488], ["Cl", "8j", 0.1775, 0.2454, 0.7525]], "relaxed_in": "r²SCAN+rVV10", "before_relaxation": {"source": "a calculated one from the Alexandria database", "space_group": "C2/m", "cell": {"a": 12.993, "b": 7.591, "c": 9.359, "beta": 113.04}, "sites": [["Cs", "4i", 0.1137, 0, 0.3433], ["Sb", "4i", 0.3978, 0, 0.1263], ["Cl", "4g", 0, 0.2479, 0], ["Cl", "4i", 0.4224, 0, 0.6554], ["Cl", "8j", 0.1681, 0.2547, 0.747]]}}, "notes_on_the_results": {"notes": ["DFT reaches this structure both by itself and after a learned potential has taken the relaxation's first steps. No distortion of lower symmetry was looked for, except any that an order of spins or orbitals brings, so the crystal may be unstable against one.", "Through its 5 Cl, Sb shares an edge with 1 Sb. That count leaves out Cs.", "The relaxed crystal is itself among the listed phases, one from Alexandria.", "No moments survive from a start with parallel spins.", "The band gap is indirect, from a point near k = (0.04, 0.47, −0.03) to the zone-boundary point k = (0, 0, 0.5). The least direct gap lies at the zone-boundary point k = (0.5, 0.5, 0). Here k is in the reciprocal axes of the conventional cell."], "on_the_method": {"known_error": "On compounds with a large volume per atom in our tests, it missed measured formation enthalpies by 0.06 eV per atom and volumes by 1.7% on average. Its competing phases and elements may have used any of our builds. Put on one zero, their energies agreed within 0.13 meV per atom in nine of ten, but about one magnetic run in fifty ended in another state."}}, "run_times": {"relaxation_and_ground_state": ["The learned potential PET-MAD, first guess at the structure, which DFT may not use (12 atoms): 21 s on 4 vCPUs (AMD EPYC).", "r²SCAN+rVV10 single point, 3 runs (12 atoms): from 10 s (18 k-points) to 21 s (24 k-points, spin-polarised) on 4 vCPUs (Intel Xeon), summing to 51 s.", "r²SCAN+rVV10 single point (12 atoms, 120 k-points): 5 s on 16 vCPUs (AMD EPYC).", "r²SCAN+rVV10 relaxation, 2 runs (12 atoms): 9 s (24 k-points, 9 steps) and 12 s (18 k-points, 8 steps) on 16 vCPUs.", "r²SCAN+rVV10 relaxation (12 atoms, 18 k-points, 2 steps): 11 s on 4 vCPUs (Intel Xeon).", "r²SCAN+rVV10 single point with band energies, 2 runs (12 atoms, 24 k-points): 4 s (bands at 43 k-points) and 12 s (bands at 63 k-points) on 16 vCPUs.", "r²SCAN+rVV10 single point with band energies (12 atoms, 24 k-points, bands at 15 k-points): 15 s on 4 vCPUs (Intel Xeon).", "r²SCAN+rVV10+SOC single point with band energies, 2 runs (12 atoms, 18 k-points): 7 s (with a search for the band edges over many further k-points) and 10 s (bands at 12 k-points) on 16 vCPUs.", "Together these used 22 vCPU-minutes."]}}